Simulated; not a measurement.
{"material": "amorphous SiO₂/largely crystalline HfO₂ with an oxide layer of 50% Al and 50% Y", "family": "dipole layers between amorphous silica and largely crystalline hafnia", "design": {"dopant": "Y", "codopant": "Al", "share": 50}, "added_cations_1e14_per_cm2": {"Al": 3.63, "Y": 3.63}, "method": "Learned potentials made this structure. NEP89 quenched the two films, and PET-MAD relaxed them, and then, with every mass set to 25 u, melted the middle of the stack at 5000 K, held it at 3200 K for 4.5 ps, cooled it to 1400 K in 9 ps and then to 100 K, and relaxed it. r²SCAN at 500 eV (PAW, Γ point, dipole correction) then relaxed it for up to 12 steps, towards 0.12 eV/Å. Atoms tagged 0 stayed where the potentials put them, and those tagged 2 moved as one body. The undoped stacks' and crystalline oxides' values were calculated beforehand in the DFT code, with the same PAW files. A threshold shift is the vacuum step of a blank, which is the same stack with a layer of HfO₂, less this stack's.", "check_against_measurements": "This method missed its check: for six elements, differences between mean shifts were 0.32 V off, where 0.25 was allowed and predicting no change gives 0.44. That supports a large change's direction, and not its size. The other quantities are unchecked. Measured with Al alone, in other stacks: +40 mV for each 10¹⁴/cm² (Suarez-Segovia et al., IEEE Electron Device Letters), and +0.12 V for 0.56 nm of its oxide (Zheng et al., IEEE Transactions on Electron Devices, 2022). Measured with Y alone, in other stacks: −0.14 V for 0.1 nm of its oxide, and −0.22 V for 0.7 nm (Zheng et al., IEEE Transactions on Electron Devices, 2022).", "limits": "There is no silicon channel, gate metal or fixed charge, and the layer was put at the interface by hand. The potentials have no explicit long-range electrostatics. PET-MAD's energies favour large dipoles more than r²SCAN's do, so it probably exaggerates differences between layers. The slab's free faces can set its gap. The melt's height is fixed by an assumed volume for each oxide, which the added thickness mostly repeats.", "note": "This is one small glass. Its step scatters from glass to glass by 0.6 to 1.2 V, depending on the layer, so only the mean of many is a prediction. A state's shares are as the DFT code divides it among the atoms, and another division would give other shares.", "zero_of_the_shifts": "The blank only adds HfO₂ to HfO₂, which should shift nothing, yet its vacuum step lies 0.26 ± 0.05 V from that of the stack with no layer, for an unknown cause. So the zero of these shifts is unsure by about that much, and those from the blank were mostly more negative than the measured ones. This layer's mean shift is negative from the blank and positive from the stack with no layer, so the calculation doesn't show which way it moves a threshold.", "threshold_shift_of_all_cells_V": {"mean": -0.181, "standard_error": 0.07, "cells": 128, "mean_from_the_stack_with_no_layer": 0.084}, "r2SCAN": {"vacuum_step_hafnia_less_silica_eV": -1.613, "slab_gap_eV": 4.237, "highest_filled_state_shares": {"O": 0.95, "Si": 0.03, "Hf": 0.01, "Al": 0.0, "Y": 0.01}, "lowest_empty_state_shares": {"O": 0.51, "Si": 0.0, "Hf": 0.43, "Al": 0.03, "Y": 0.02}, "threshold_shift_V": -0.013, "largest_force_left_eV_per_angstrom": 0.098, "dopants": {"Al": {"effective_coordination_number": 4.14, "oxygen_bond_angstrom": 1.798, "share_of_its_oxygens_on_Si": 0.27, "share_of_its_oxygens_on_Hf": 0.73}, "Y": {"effective_coordination_number": 5.65, "oxygen_bond_angstrom": 2.307, "share_of_its_oxygens_on_Si": 0.36, "share_of_its_oxygens_on_Hf": 0.68}}, "Si_O_Si_bridges": 42, "oxygens_on_one_Si": 12, "O_O_bonds": 0}, "structure_from_the_learned_potentials": {"cell_angstrom": [10.5, 10.5, 29.0], "elements": "O Si O O O O O O O O O O O Si Si Si O O Si Si O O O O Si Si O Si Si O Si O Si O O O O Si O Si Si O O O Si O O O O O Si O O O O O O O Si O Si O Si O O Si Si Si Si O O O O Hf O O O Hf O O O Hf O O Hf O O Hf Hf O O Hf O O O O Hf O O O O Hf Hf O Hf O Hf Hf O Hf O O O Hf O O Hf O O Hf O O O Hf Hf O Hf O O O O Hf Hf O O Hf O O O O O Hf O O Al O O Al O O O Al O Y O O O Y O O Y Y Al O", "tags": "10011000111011110011001000001110011011000111110101101001111000011100110012112122211122112221111112212122222121121222112122112111221221122111222111111111111111111111", "positions_angstrom": [[7.344, 5.727, 13.114], [8.002, 7.991, 6.213], [7.133, 3.147, 7.584], [7.972, 6.522, 9.662], [4.56, 4.968, 13.144], [8.863, 3.274, 5.676], [6.727, 7.056, 5.826], [1.797, 2.548, 8.663], [4.685, 5.111, 16.301], [5.815, 5.385, 10.603], [1.135, 6.748, 10.814], [3.029, 1.208, 6.749], [0.47, 0.455, 9.683], [6.118, 9.553, 12.157], [0.884, 2.797, 12.405], [6.487, 8.437, 14.887], [7.755, 9.486, 5.551], [6.931, 1.698, 5.327], [4.657, 4.676, 11.507], [0.453, 7.597, 12.03], [6.109, 5.636, 7.959], [7.339, 0.576, 7.687], [3.274, 5.349, 10.986], [2.779, 5.827, 8.564], [5.842, 5.8, 6.372], [6.678, 1.872, 8.454], [9.803, 2.257, 8.132], [6.895, 0.259, 6.128], [4.505, 8.819, 9.622], [0.556, 4.911, 19.181], [0.821, 7.0, 15.027], [10.271, 7.116, 8.344], [10.006, 3.238, 6.813], [9.419, 7.069, 12.191], [6.712, 0.586, 12.334], [5.298, 10.439, 6.131], [2.366, 2.254, 12.542], [7.738, 1.574, 11.452], [10.113, 4.796, 7.259], [2.876, 5.554, 6.965], [8.895, 7.682, 9.002], [7.13, 1.877, 9.983], [0.337, 2.832, 10.833], [5.004, 9.628, 10.984], [7.947, 7.193, 12.818], [10.396, 1.956, 13.385], [8.03, 8.326, 7.797], [4.763, 3.08, 11.613], [1.516, 6.285, 6.38], [3.582, 8.883, 15.9], [10.064, 10.053, 10.683], [4.183, 9.732, 8.296], [7.061, 8.248, 11.892], [0.881, 2.665, 6.164], [4.234, 6.1, 6.241], [9.214, 8.906, 9.956], [0.546, 8.219, 15.981], [3.205, 7.963, 10.04], [2.568, 6.464, 10.064], [3.01, 3.944, 6.771], [10.464, 6.344, 6.92], [6.355, 4.455, 5.556], [4.367, 0.51, 7.334], [0.78, 4.241, 13.257], [0.471, 9.208, 11.734], [6.374, 6.307, 9.403], [2.219, 2.569, 7.083], [7.271, 3.165, 5.971], [0.428, 2.054, 9.37], [5.676, 7.764, 9.312], [9.401, 7.14, 5.914], [5.075, 1.674, 8.237], [7.67, 4.893, 15.584], [9.157, 10.15, 23.245], [8.889, 9.714, 18.363], [5.532, 7.316, 17.832], [5.657, 8.686, 21.852], [0.24, 3.332, 18.014], [2.157, 0.909, 21.665], [2.158, 3.434, 21.854], [7.408, 0.943, 23.621], [9.147, 6.078, 19.471], [4.578, 1.421, 17.254], [8.748, 7.097, 17.637], [7.406, 7.568, 22.142], [3.906, 6.194, 23.613], [8.602, 1.742, 15.177], [5.919, 5.133, 14.643], [2.158, 10.151, 23.247], [3.908, 9.002, 23.673], [9.155, 0.904, 21.662], [5.606, 1.385, 19.231], [7.441, 2.025, 19.966], [6.182, 10.072, 18.978], [2.143, 2.579, 17.93], [7.498, 7.431, 19.91], [4.044, 2.676, 13.508], [3.908, 0.944, 23.617], [2.158, 8.684, 21.854], [2.332, 7.23, 17.903], [5.658, 6.16, 21.66], [3.995, 3.442, 17.244], [3.907, 2.319, 22.146], [9.157, 3.429, 21.857], [5.657, 4.903, 23.242], [7.404, 3.754, 23.672], [3.906, 7.57, 22.143], [2.075, 1.075, 19.481], [7.406, 9.002, 23.668], [3.898, 7.092, 16.613], [9.032, 4.601, 17.786], [0.408, 3.751, 23.672], [7.61, 4.776, 19.779], [5.658, 10.152, 23.245], [9.159, 8.681, 21.854], [0.404, 6.192, 23.622], [9.266, 0.736, 19.568], [3.888, 7.13, 20.133], [9.161, 6.153, 21.661], [2.238, 6.133, 19.547], [2.152, 6.158, 21.663], [3.908, 3.753, 23.671], [3.013, 3.372, 15.252], [3.079, 0.256, 16.142], [0.407, 7.564, 22.147], [5.908, 3.075, 14.534], [7.175, 8.591, 18.168], [3.618, 4.786, 18.765], [0.408, 9.0, 23.673], [7.407, 6.195, 23.613], [3.872, 1.933, 20.021], [2.157, 4.902, 23.245], [7.406, 2.316, 22.147], [9.057, 2.164, 18.109], [6.003, 3.265, 18.19], [0.408, 2.316, 22.146], [5.657, 3.436, 21.851], [0.373, 7.341, 19.906], [0.302, 3.33, 15.87], [0.371, 2.245, 19.902], [5.66, 0.91, 21.664], [9.157, 4.901, 23.245], [0.405, 0.941, 23.617], [0.509, 10.274, 19.721], [10.387, 1.609, 15.121], [1.175, 0.629, 15.74], [4.247, 0.975, 14.544], [1.528, 4.321, 14.927], [9.015, 0.581, 11.331], [5.769, 9.407, 13.768], [2.092, 5.982, 15.432], [7.754, 3.408, 18.652], [10.082, 5.896, 15.174], [6.563, 1.037, 14.961], [2.489, 10.246, 18.089], [6.767, 9.385, 16.166], [7.976, 2.891, 12.282], [0.636, 8.777, 18.053], [1.128, 7.38, 13.476], [7.932, 7.959, 14.288], [8.884, 3.831, 13.92], [5.591, 5.814, 19.491], [8.862, 5.788, 16.449], [5.543, 7.154, 15.091]]}, "structure_after_r2SCAN": {"cell_angstrom": [10.5, 10.5, 29.0], "elements": "O Si O O O O O O O O O O O Si Si Si O O Si Si O O O O Si Si O Si Si O Si O Si O O O O Si O Si Si O O O Si O O O O O Si O O O O O O O Si O Si O Si O O Si Si Si Si O O O O Hf O O O Hf O O O Hf O O Hf O O Hf Hf O O Hf O O O O Hf O O O O Hf Hf O Hf O Hf Hf O Hf O O O Hf O O Hf O O Hf O O O Hf Hf O Hf O O O O Hf Hf O O Hf O O O O O Hf O O Al O O Al O O O Al O Y O O O Y O O Y Y Al O", "tags": "10011000111011110011001000001110011011000111110101101001111000011100110012112122211122112221111112212122222121121222112122112111221221122111222111111111111111111111", "positions_angstrom": [[7.305, 5.811, 12.97], [8.002, 7.991, 6.213], [7.133, 3.147, 7.584], [7.971, 6.528, 9.669], [4.5, 4.974, 13.041], [8.863, 3.274, 5.676], [6.727, 7.056, 5.826], [1.797, 2.548, 8.663], [4.634, 5.205, 16.102], [5.754, 5.467, 10.571], [1.103, 6.794, 10.72], [3.029, 1.208, 6.749], [0.49, 0.463, 9.657], [6.126, 9.619, 12.05], [0.883, 2.837, 12.287], [6.428, 8.496, 14.733], [7.755, 9.486, 5.551], [6.931, 1.698, 5.327], [4.61, 4.693, 11.412], [0.464, 7.641, 11.948], [6.109, 5.636, 7.959], [7.339, 0.576, 7.687], [3.191, 5.319, 10.953], [2.779, 5.827, 8.564], [5.842, 5.8, 6.372], [6.678, 1.872, 8.454], [9.803, 2.257, 8.132], [6.895, 0.259, 6.128], [4.515, 8.822, 9.594], [0.506, 5.09, 18.941], [0.782, 7.033, 14.865], [10.271, 7.116, 8.344], [10.006, 3.238, 6.813], [9.434, 7.124, 12.144], [6.719, 0.643, 12.281], [5.298, 10.439, 6.131], [2.363, 2.288, 12.377], [7.764, 1.621, 11.421], [10.113, 4.796, 7.259], [2.876, 5.554, 6.965], [8.895, 7.682, 9.002], [7.147, 1.91, 9.964], [0.278, 2.874, 10.754], [5.01, 9.699, 10.896], [7.941, 7.264, 12.709], [10.418, 1.996, 13.277], [8.03, 8.326, 7.797], [4.784, 3.102, 11.486], [1.516, 6.285, 6.38], [3.556, 8.967, 15.685], [10.072, 10.079, 10.651], [4.183, 9.732, 8.296], [7.102, 8.344, 11.772], [0.881, 2.665, 6.164], [4.234, 6.1, 6.241], [9.231, 8.919, 9.936], [0.478, 8.274, 15.769], [3.247, 7.944, 10.055], [2.552, 6.475, 10.039], [3.01, 3.944, 6.771], [10.464, 6.344, 6.92], [6.355, 4.455, 5.556], [4.367, 0.51, 7.334], [0.79, 4.292, 13.105], [0.489, 9.256, 11.705], [6.376, 6.343, 9.377], [2.219, 2.569, 7.083], [7.271, 3.165, 5.971], [0.422, 2.056, 9.34], [5.706, 7.805, 9.256], [9.401, 7.14, 5.914], [5.075, 1.674, 8.237], [7.642, 4.94, 15.42], [9.096, 10.339, 22.974], [8.837, 9.855, 18.113], [5.486, 7.437, 17.61], [5.596, 8.875, 21.581], [0.183, 3.492, 17.811], [2.096, 1.098, 21.394], [2.097, 3.624, 21.583], [7.347, 1.132, 23.35], [9.098, 6.245, 19.226], [4.555, 1.516, 17.049], [8.66, 7.239, 17.393], [7.345, 7.757, 21.871], [3.844, 6.383, 23.342], [8.572, 1.786, 15.032], [5.898, 5.18, 14.485], [2.096, 10.34, 22.976], [3.847, 9.191, 23.402], [9.094, 1.093, 21.391], [5.558, 1.525, 19.018], [7.393, 2.199, 19.715], [6.177, 10.228, 18.791], [2.087, 2.728, 17.71], [7.442, 7.589, 19.676], [4.032, 2.694, 13.36], [3.846, 1.133, 23.346], [2.096, 8.873, 21.584], [2.278, 7.418, 17.666], [5.597, 6.349, 21.389], [3.961, 3.543, 17.039], [3.846, 2.508, 21.875], [9.096, 3.618, 21.586], [5.596, 5.092, 22.971], [7.343, 3.943, 23.401], [3.845, 7.759, 21.873], [2.027, 1.246, 19.226], [7.345, 9.191, 23.398], [3.852, 7.178, 16.418], [8.99, 4.759, 17.575], [0.347, 3.94, 23.401], [7.558, 4.932, 19.54], [5.597, 10.342, 22.974], [9.098, 8.87, 21.583], [0.343, 6.381, 23.351], [9.185, 0.891, 19.301], [3.838, 7.306, 19.866], [9.1, 6.342, 21.39], [2.184, 6.316, 19.29], [2.09, 6.347, 21.392], [3.847, 3.942, 23.4], [2.981, 3.394, 15.087], [3.058, 0.327, 15.952], [0.346, 7.753, 21.876], [5.834, 3.125, 14.459], [7.12, 8.73, 17.959], [3.54, 4.967, 18.506], [0.347, 9.19, 23.402], [7.346, 6.384, 23.342], [3.82, 2.134, 19.757], [2.096, 5.091, 22.974], [7.345, 2.505, 21.876], [8.994, 2.325, 17.855], [5.943, 3.415, 17.973], [0.346, 2.505, 21.875], [5.596, 3.625, 21.58], [0.305, 7.529, 19.647], [0.25, 3.403, 15.668], [0.296, 2.42, 19.652], [5.599, 1.099, 21.394], [9.096, 5.09, 22.974], [0.344, 1.13, 23.346], [0.444, 10.473, 19.438], [10.342, 1.644, 14.995], [1.11, 0.667, 15.656], [4.232, 0.995, 14.363], [1.523, 4.35, 14.757], [9.022, 0.606, 11.297], [5.71, 9.442, 13.618], [2.013, 5.996, 15.333], [7.696, 3.572, 18.406], [10.005, 5.976, 14.947], [6.546, 1.1, 14.821], [2.506, 10.368, 17.91], [6.694, 9.476, 15.989], [7.974, 2.946, 12.236], [0.59, 8.965, 17.791], [1.213, 7.378, 13.341], [7.892, 8.022, 14.184], [8.931, 3.923, 13.811], [5.529, 5.939, 19.25], [8.798, 5.928, 16.227], [5.495, 7.207, 14.906]]}, "run_times": ["melt and quench of 2 cells with the learned potential PET-MAD, 64 runs (164 atoms): 1,967 to 5,320 s each on 4 vCPUs (AMD EPYC, Intel Xeon).", "r²SCAN relaxation, 128 runs (164 atoms): 101 to 835 s each on 16 vCPUs (AMD EPYC, Intel Xeon).", "HSE06 single point, 4 runs (164 atoms): 487 to 615 s each on 16 vCPUs (AMD EPYC)."]}